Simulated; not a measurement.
{"formula": "LaAl3", "space_group": "P6_3/mmc", "property": "relaxed structure and ground state", "method": {"name": "vdW-DF2", "program": "VASP 6.6.1", "in_general": "The crystal is relaxed with density functional theory in VASP, a plane-wave PAW code, using vdW-DF2, a nonlocal van der Waals functional, with spin. DFT starts from a learned potential's guess (PET-MAD or PET-OMat) where that lies near the starting structure, and from the starting structure too where the guess goes far. A few collinear magnetic orders are tried wherever a moment survives, and the relaxation keeps the starting symmetry unless such an order lowers it. All this is at 0 K, for perfectly ordered crystals, without zero-point energy, spin–orbit coupling or a Hubbard U. VASP gives the energies, forces and stresses, and our own optimiser moves the atoms and the cell, with the stress corrected for the finite cutoff."}, "values": {"volume_Å3_per_atom": 23.7, "density_g_per_cm3": 3.85, "formation_energy_eV_per_atom": -0.497, "band_gap_eV": 0.0, "magnetic_order": "none"}, "structure": {"cell": {"a": 6.878, "c": 4.628}, "sites": [["La", "2c", "1/3", "2/3", 0.25], ["Al", "6h", 0.8647, 0.7294, 0.25]], "relaxed_in": "vdW-DF2", "starting_structure": "a calculated one from the Materials Project", "before_relaxation": {"space_group": "P6_3/mmc", "cell": {"a": 6.695, "c": 4.622}, "sites": [["La", "2c", "1/3", "2/3", 0.25], ["Al", "6h", 0.8645, 0.729, 0.25]]}}, "notes_on_the_results": {"notes": ["Relaxed LaAl₃: space group P6_3/mmc, 8 atoms in the primitive cell, 23.70 Å³ per atom, 3.85 g/cm³", "Neighbours: La has 12 Al (6 at 3.30 and 6 at 3.46 Å) [distorted anticuboctahedron]. Al has 6 Al (2 at 2.79 and 4 at 2.82 Å) and 4 La (2 at 3.30 and 2 at 3.46 Å).", "Formation energy: −0.497 eV per atom, from double hcp La (space group P6_3/mmc) and fcc Al (space group Fm-3m).", "Magnetism: no moments survive from a start with parallel spins.", "Band gap (vdW-DF2): none, so it is a metal. The density of states at the Fermi level, averaged over about 0.1 eV, is 0.41 per eV per atom."]}, "run_times": {"this_calculation": ["VASP, vdW-DF2 single point, 2 runs (8 atoms): 36 s (36 k-points, spin-polarised, light settings) and 43 s (324 k-points) on 16 vCPUs.", "The learned potential PET-OMat, finite-difference Hessian to precondition DFT's relaxation, 2 runs (8 atoms): 7 to 8 s each on 4 vCPUs (AMD EPYC).", "VASP, vdW-DF2 relaxation, 2 runs (8 atoms): 2.5 min (175 k-points, 6 steps) and 2.7 min (324 k-points, 5 steps) on 16 vCPUs.", "VASP, vdW-DF2 single point with band energies (8 atoms, 324 k-points, bands at 78 k-points): 79 s on 16 vCPUs (AMD EPYC).", "Together these used 2.1 vCPU-hours."]}}